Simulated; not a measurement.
{"formula": "Ni2AuSe4", "space_group": "P-1", "property": "Mössbauer parameters", "of": {"nucleus": "197Au"}, "method": {"name": "r²SCAN", "program": "dft", "known_error": "Those of linear gold(I) were 11 to 38% too small, and those of square-planar gold(III) up to 1.9 mm/s off, most of all where the measured one is near zero."}, "notes": ["Spin–orbit coupling is left out, which can move the gradients at and beside Au. In our tests it moved some heavy elements' by next to nothing, and Bi's in Bi₂Se₃ by over half."], "values": {"sites": {"Au": {"isomer_shift_mm_per_s": null, "quadrupole_splitting_mm_per_s": 3.01, "Vzz_1e21_V_per_m2": 28.0, "asymmetry": 0.32, "Vzz_axis": "at 89° to its shortest bond (to Se)"}}}, "structure": {"cell": {"a": 3.838, "b": 6.381, "c": 6.491, "alpha": 79.15, "beta": 78.64, "gamma": 84.69}, "sites": [["Ni", "2i", 0.3514, 0.4624, 0.2878], ["Au", "1a", 0, 0, 0], ["Se", "2i", 0.1745, 0.6833, 0.5367], ["Se", "2i", 0.4599, 0.2604, 1.0095]], "relaxed_in": "r²SCAN", "starting_structure": "a calculated one from the Alexandria database"}, "ground_state": {"method": "r²SCAN", "program": "dft", "energy_above_hull_meV_per_atom": 85, "magnetic_order": "none"}, "notes_on_the_results": {"notes": ["The parameters are for atoms at rest. Velocities are for the γ ray of 77.3 keV. The splitting has the sign of eQVzz, for the ground level's tabulated quadrupole moment Q of +547 mb (Stone, IAEA, INDC(NDS)-0833, 2021).", "At Au the isomer shift comes out as +1.48 mm/s.", "By Löwdin's projections in the DFT code, Au's d orbitals hold 9.55 electrons, and dxy + dx²−y² − (dxz + dyz)/2 − dz² is −0.29, with z along the axis of Vzz. These counts move charge from anions to cations, so they compare only between sites with like neighbours, and to about 0.03 electron. A positive imbalance makes Vzz more positive, but uneven p orbitals, which aren't counted, often outweigh it.", "The isomer shift is against a source in Pt, from the density at the nucleus by a straight line that is fitted to the measured shifts of 12 sites. It misses those by nearly a fifth of their range, so the shift isn't given as a value."]}, "run_times": {"this_property": ["r²SCAN single point with electric field gradients (7 atoms, 2,772 k-points): 2.6 min on 16 vCPUs (Intel Xeon).", "r²SCAN single point with electric field gradients on a coarser k-mesh as a check (7 atoms, 1,344 k-points): 39 s on 16 vCPUs (Intel Xeon).", "r²SCAN single point (7 atoms, 624 k-points): 39 s on 16 vCPUs (Intel Xeon).", "Together these used 62 vCPU-minutes."]}}